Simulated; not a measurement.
{"film": "amorphous InGaZnO₄ of low density (5.53 g/cm³)", "defect": "a proton", "series": "Protons in whole cells of amorphous In–Ga–Zn oxides, from film to film", "method": "Plane-wave PAW DFT in our DFT code, at the one k-point (¼, ¼, ¼) and at the film's own fixed lattice. r²SCAN found the structures, with the middle of a smooth cutoff at 330 eV in the searches and then at 540 eV. HSE06, DD-PBE0 and HISS are single points at those structures, at 510 eV. DD-PBE0 has 1/ε∞ = 0.292 of exact exchange, by the film's calculated ε∞, and HISS is a double range-separated hybrid. An even number of electrons was relaxed without spin, and then tested for a lower magnetic state in r²SCAN, but not in the hybrids. \"HSE06, relaxed\" has each structure converged again in HSE06. The search alone was at the k-point (½, ½, ½). A site is named by the metals about its O in the perfect film. The proton was relaxed from three starts on every O, and from more on the lower ones, with no anneal of the film. The hydride was relaxed in holes throughout the cell, and again about the lowest. A minimum or a hop wasn't kept if its atoms that move over 0.5 Å are 20 or more, and form a chain across the cell, and so join their own images. A glass can relax for good when it's disturbed. So at low or limiting minima the defect was undone and the film relaxed, and any gain of over 0.05 eV was added back there, and at each minimum that is nearer to that film than to the first. That test can miss a gain, so a low site may still owe some of its depth to one. It can also find a gain that a form hadn't taken, which puts that form too high. At −1, H was also searched throughout the cell as a hydroxyl beside two electrons that metals trap, mostly by drawing two metals together as the O between them made way. That search was at (¼, ¼, ¼), and passed over any form whose undoing left the glass itself lower. Each such form has its own correction for images. It had no hops, so how fast it arises is unknown. Hops between those minima were then tried in rounds, the likeliest to carry the flow first, by nudged elastic bands or from guessed saddles, and each saddle was converged and relaxed down both sides. It gets the lesser of their gains, and lies no lower than either. A converged elastic band also joins its own ends, at its top, and a low one that failed to was run longer, with twice the images. A band can step over a narrow saddle or a gain, or pass through a minimum or a hop that spans the cell, and so may join its ends too low. The search paired only minima whose O lie within 3.5 Å in the perfect film, and tried at most two hops between two O. But the film can shift two O together, so a last stage also allowed pairs whose O lie further apart, and any hop that was guessed to be low. It tried those that were likely to lower the way across, in up to six rounds. The long-range barrier is the top of the lowest way that was found from a site to its own periodic image, over the cell's lowest site, without the zero-point energy. The diffusivity D is that of one defect in equilibrium on the whole periodic network, as the mean of three axes. The search aims at the lowest way in any direction, so D is often that of one channel, which repeats from cell to cell. Rates are from harmonic transition-state theory with quantum modes and no thermal expansion, times Skodje and Truhlar's tunnelling factor for a parabolic barrier. A prefactor is one saddle's rate divided by exp(−barrier/kT), so it includes the zero-point energy, which the barrier leaves out. Every method's rate has r²SCAN's prefactor, in which any other mode within 15 cm⁻¹ of zero counts as 15. The modes are the whole cell's, at the search's settings. A site's share of the time includes its vibrations' free energy, and a rate from the lowest site counts only for that site's share. Only the sites and saddles that matter most were converged at 540 eV, and have their own hybrids and modes. The rest keep the search's energies, moved as those moved on average, though a hybrid can reorder them by a few tenths of an eV. A linear fit of ours, of the hybrids' energies to interatomic distances, then picked any further minima of charge +1 that a hybrid might put under the lowest, and up to three of those were converged too. One was passed over if it lay in another relaxed film, or if its own or a neighbour's undoing showed a gain in r²SCAN, or by that fit one of over half its depth in a hybrid. No value is the fit's. It also picked saddles to converge, where their assumed heights made a hybrid's way across seem too low or too high. A step's free energy is never taken as lower than that of either end. Where unconverged minima more than halved D in that way, the weightiest were converged too. A missed hop would make D too low, and a missed deeper site too high. A real film also has rarer and deeper sites than one cell, and other defects that trap, so fewer defects should move more slowly there. A formation energy has the Fermi level at the same method's conduction edge, with the atoms at rest, counts O from ½O₂ and H from ½H₂, and has Kumagai and Oba's correction for a charge's images, as the mean over the cell's converged structures at that charge. The level is the Fermi level at which the lowest forms that were found at the two charges tie, wherever they lie in the cell. It's counted from that edge, so one in the gap is negative. D at the edge is for the Fermi level at the conduction edge, if the proton freely becomes the cell's lowest hydride or, where that was searched, its lowest hydroxyl beside two trapped electrons, which are assumed not to move. It counts H's own three modes in each. A hydride can in fact hop, which may raise it by several decades where the (+1/−1) level is in the gap, while a lower form at −1 would lower it. In, Ga and Zn count as bonded to O within 2.65, 2.35 and 2.5 Å, and to H within 2.45, 2.2 and 2.25. A bond to O is broken or made if it passes that by 0.15 Å on both sides.", "film's_making": "The film is modelled by 8 cubic, periodic and stoichiometric cells of 168 atoms, with no surface and no hydrogen of their own. A learned potential cooled each from a melt, at 10 K/ps from 1,900 to 700 K, in a swollen box that it then released, which left it less dense, with wider voids. r²SCAN relaxed the cells to zero pressure, though a cube keeps a shear stress of about 1 GPa, and aged them: it put a vacancy (neutral, and +2) or a proton at each O, or a hydride beside each metal atom, relaxed, undid that and relaxed again, and kept any form that was over 0.04 eV lower with no O–O or metal–metal bond. A wider search can still find lower ones. A sputtered or ALD film isn't made so, and its structure may differ.", "known_errors": "In six cells of different compositions, r²SCAN's search went on with more starts at every O and about 70% more hops, but within its limits on which minima it pairs. That moved the barrier by at most 0.04 eV (3%), and D at 300 °C by at most 0.4 of a decade. An anneal by a learned potential, of 32 ps at up to 900 K, then led to a deeper site in two, by 0.12 and 0.18 eV (9 and 15% of the barrier, and about a decade in D), or in all six, by up to 0.5, if changes that span the cell count. In 14 cells the lowest site and the two weightiest saddles were converged again in a cell eight times as large, in r²SCAN at the lower cutoff and with no new search. The heights of 27 saddles moved by 0.12 eV (root mean square; 9% of the mean barrier), and by up to 0.3, while 1 didn't converge. None of those cells was of lowered density. Some of a site's depth in a hybrid may be a gain of the film's that r²SCAN lacks. The remaining tests were of single hops in such films. At the full cutoff and with opposite finite differences, 12 hops' r²SCAN prefactors moved by 0.08 of a decade (root mean square; 20%), but the harmonic approximation itself wasn't tested. At the same structures, 31 r²SCAN barriers differed in VASP by 0.05 eV (root mean square; 6%). Against the RPA at the same structures, 36 barriers of defects with H were on average 12% lower in r²SCAN, and 7 to 8% in HSE06 and DD-PBE0, while HISS's scattered by 12%. For 24 of bare vacancies, the root mean square difference was 5% in HSE06 and DD-PBE0, 10% in r²SCAN and 14% in HISS.", "lab_check": "For H⁺ in crystalline In₂O₃, HSE06's diffusivity at 450 °C was 6 times the measured one, within our bar of 30 times, but its activation energy was 44% (0.21 eV) too high, which misses our bar of 25%. In amorphous InGaZnO₄, HSE06's diffusivity (a geometric mean of eight cells) was off from four measured ones by a factor of 12 (from the logarithms' root mean square), within the bar of 30, being about 12 times too low at 100 °C and 19 times too high at 400. Its activation energy was 54% (0.44 eV) over the slope through those four, which misses the bar of 25%, and the other methods' were 46 to 68% over. The search was widened after the first comparison, in which HSE06 had a factor of 14 and 61%. The four are from one study, by way of a later paper's figure, of films rich in H whose ratio we took to be 1:1:1, and don't lie on one line: deuterium's slope up to 200 °C is 0.89 eV, and H's from 300 °C is 1.29. In crystalline ZnO, where we set no bar as measured slopes disagree, HSE06's diffusivity at 300 °C was about 85 times two measured ones, which traps may lower. Models of films' anneals and transistors' drift that were built on like calculations have missed their tests against measurements.", "cell": {"name": "cell 2", "atoms": "In24 Ga24 Zn24 O96", "side_Å": 12.94, "film's_density_g/cm³": 5.53, "defects_per_cm³": "5e+20"}, "search": "432 relaxations and 373 tried hops (13 of them in the last stage) gave 332 minima and 292 saddles that were kept. Of those, 4 sites and 14 tops were converged at 540 eV and kept, which in r²SCAN at 300 °C have 99% of the defect's time and 65% of the resistance. The main ones are given.", "lowest_sites": [{"site": "O 121 (InGaZn)", "hydrogen": [{"nearest_O_Å": 0.988, "next_O_Å": 1.78, "between_those_O_Å": 2.69, "nearest_O's_metals": "Ga at 1.88 Å (4 O), In at 2.18 Å (5 O)", "Bader_charge_e": 0.63}], "film's_change": {"furthest_move": "Zn by 0.94 Å", "move_over_0.5_Å": "1 Zn", "bonds_broken": "1 Zn–O", "bonds_made": "1 Zn–O"}, "over_the_lowest_eV": {"r²SCAN": 0.0, "HSE06": 0.0, "DD-PBE0": 0.0, "HISS": 0.0, "HSE06, relaxed": 0.0}, "share_of_the_defect's_time_in_r²SCAN": {"100 °C": "52%", "400 °C": "29%"}}, {"site": "O 121 (InGaZn)", "hydrogen": [{"nearest_O_Å": 0.988, "next_O_Å": 1.78, "between_those_O_Å": 2.69, "nearest_O's_metals": "Ga at 1.88 Å (4 O), In at 2.17 Å (5 O)", "Bader_charge_e": 0.63}], "film's_change": {"furthest_move": "Zn by 0.92 Å", "move_over_0.5_Å": "2 Zn", "bonds_broken": "2 Zn–O", "bonds_made": "2 Zn–O"}, "over_the_lowest_eV": {"r²SCAN": 0.02, "HSE06": 0.03, "DD-PBE0": 0.03, "HISS": 0.03, "HSE06, relaxed": 0.03}, "share_of_the_defect's_time_in_r²SCAN": {"100 °C": "39%", "400 °C": "27%"}}, {"site": "O 121 (InGaZn)", "hydrogen": [{"nearest_O_Å": 0.99, "next_O_Å": 1.73, "between_those_O_Å": 2.64, "nearest_O's_metals": "Ga at 1.88 Å (4 O), In at 2.17 Å (5 O)", "Bader_charge_e": 0.63}], "film's_change": {"furthest_move": "In by 1.70 Å", "move_over_0.5_Å": "1 In, 1 Zn and 3 O", "bonds_broken": "2 In–O and 1 Zn–O", "bonds_made": "1 In–O and 1 Zn–O"}, "over_the_lowest_eV": {"r²SCAN": 0.17, "HSE06": 0.24, "DD-PBE0": 0.28, "HISS": 0.38, "HSE06, relaxed": 0.23}, "share_of_the_defect's_time_in_r²SCAN": {"100 °C": "8%", "400 °C": "40%"}}], "lowest_way_across_in_r²SCAN": {"steps": 23, "sites": "O 87 (In2Ga), O 164 (Ga2Zn), O 98 (GaZn2), O 104 (InGaZn), O 121 (InGaZn), O 113 (In2GaZn), O 122 (In3Ga), O 105 (InGaZn), O 103 (InGaZn), O 148 (Ga2Zn), O 84 (InGaZn), O 87 (In2Ga)"}, "limiting_steps": [{"step": "the proton moves to another O", "top": "a saddle", "sites": ["In2Ga", "Ga2Zn"], "H_moves_Å": 1.52, "film's_change": {"furthest_move": "O by 0.61 Å", "move_over_0.5_Å": "1 O", "bonds_made": "1 Ga–O"}, "hydrogen": [{"nearest_O_Å": 1.157, "next_O_Å": 1.28, "between_those_O_Å": 2.31, "nearest_O's_metals": "In at 2.05 Å (5 O), In at 2.12 Å (6 O), Ga at 2.14 Å (5 O)", "Bader_charge_e": 0.61}], "atoms_within_3.5_Å_of_the_moving_H_xyz": "H 0.00 0.00 0.00; O -0.35 0.22 -1.08; O 0.02 0.50 1.18; Ga 0.13 2.00 0.00; Ga -1.01 -0.69 2.16; In -2.15 -0.89 -0.99; O -1.77 -1.84 0.87; O 1.89 2.35 -0.43; In -0.03 -0.13 -3.08; O 2.31 -2.16 0.10; O -0.91 3.01 -1.14; O -3.37 0.49 0.02; O -1.03 -2.46 -2.17", "imaginary_wavenumber_cm⁻¹": 887, "over_the_lowest_site_eV": {"r²SCAN": 1.31, "HSE06": 1.31, "DD-PBE0": 1.33, "HISS": 1.37, "HSE06, relaxed": 1.3}, "prefactor_from_r²SCAN's_lowest_site_THz": {"100 °C": 190.0, "200 °C": 86.0, "300 °C": 53.0, "400 °C": 39.0}, "share_of_the_network's_resistance_in_r²SCAN": {"100 °C": "28%", "400 °C": "21%"}}, {"step": "the proton moves to another O", "top": "a saddle", "sites": ["In3Ga", "In2GaZn"], "H_moves_Å": 1.09, "film's_change": {"furthest_move": "O by 0.55 Å", "move_over_0.5_Å": "2 O and 1 Zn", "bonds_broken": "1 In–O and 2 Zn–O", "bonds_made": "1 Ga–O and 1 Zn–O"}, "hydrogen": [{"nearest_O_Å": 1.196, "next_O_Å": 1.29, "between_those_O_Å": 2.43, "nearest_O's_metals": "Ga at 1.88 Å (4 O), In at 2.16 Å (6 O), In at 2.50 Å (6 O)", "Bader_charge_e": 0.61}], "atoms_within_3.5_Å_of_the_moving_H_xyz": "H 0.00 0.00 0.00; O -0.92 0.51 0.57; O 0.60 -0.61 -0.97; Ga -1.84 -1.11 0.83; In -1.22 0.44 -1.91; O -0.52 -2.34 1.09; O -2.12 -1.30 -1.03; In 2.70 -0.24 -0.75; O 2.50 0.73 1.11; In 0.16 -2.78 -0.80; In -0.68 1.69 2.35; O 0.26 1.94 -2.39; O 0.63 3.13 1.41", "imaginary_wavenumber_cm⁻¹": 1022, "over_the_lowest_site_eV": {"r²SCAN": 1.27, "HSE06": 1.23, "DD-PBE0": 1.22, "HISS": 1.17, "HSE06, relaxed": 1.23}, "prefactor_from_r²SCAN's_lowest_site_THz": {"100 °C": 83.0, "200 °C": 39.0, "300 °C": 25.0, "400 °C": 19.0}, "share_of_the_network's_resistance_in_r²SCAN": {"100 °C": "14%", "400 °C": "10%"}}, {"step": "the proton moves to another O", "top": "a saddle", "sites": ["InGaZn", "In2Ga"], "H_moves_Å": 1.65, "film's_change": {"furthest_move": "O by 0.44 Å", "bonds_broken": "1 Ga–O"}, "hydrogen": [{"nearest_O_Å": 1.219, "next_O_Å": 1.29, "between_those_O_Å": 2.41, "nearest_O's_metals": "Ga at 2.03 Å (5 O), In at 2.10 Å (5 O), In at 2.23 Å (6 O)", "Bader_charge_e": 0.61}], "atoms_within_3.5_Å_of_the_moving_H_xyz": "H 0.00 0.00 0.00; O -1.14 0.16 0.40; O 0.84 0.10 -0.97; In -1.36 -0.11 -1.67; Ga -0.98 1.82 1.56; O 0.80 2.23 1.22; Zn 1.62 2.11 -0.49; Ga 1.95 -1.28 -1.60; O 1.26 -2.19 1.70; In -3.07 -0.92 0.68; O -2.09 -2.46 -0.60", "imaginary_wavenumber_cm⁻¹": 1255, "over_the_lowest_site_eV": {"r²SCAN": 1.34, "HSE06": 1.37, "DD-PBE0": 1.4, "HISS": 1.48, "HSE06, relaxed": 1.37}, "prefactor_from_r²SCAN's_lowest_site_THz": {"100 °C": 1600.0, "200 °C": 470.0, "300 °C": 240.0, "400 °C": 160.0}, "share_of_the_network's_resistance_in_r²SCAN": {"100 °C": "7%", "400 °C": "7%"}, "sets_the_barrier_in": ["r²SCAN", "HSE06", "DD-PBE0", "HSE06, relaxed"]}, {"step": "the proton turns on its O", "top": "a saddle", "sites": ["In2GaZn"], "H_moves_Å": 2.35, "film's_change": {"furthest_move": "O by 0.43 Å"}, "hydrogen": [{"nearest_O_Å": 0.973, "next_O_Å": 2.03, "between_those_O_Å": 2.86, "nearest_O's_metals": "Zn at 1.98 Å (4 O), In at 2.17 Å (5 O), In at 2.52 Å (6 O)", "Bader_charge_e": 0.59}], "atoms_within_3.5_Å_of_the_moving_H_xyz": "H 0.00 0.00 0.00; O -0.15 -0.58 0.77; O 0.85 1.76 -0.55; In 2.16 0.25 0.17; In -2.22 -0.43 0.14; O 1.52 -1.07 -1.37; O -2.06 1.68 0.45; O -1.92 -0.94 -1.83; Zn 0.06 -1.98 2.15; Ga 1.32 -2.73 -0.68; O 0.03 1.79 2.59; In -0.03 3.06 0.88; Ga 0.46 2.17 -2.31", "imaginary_wavenumber_cm⁻¹": 665, "over_the_lowest_site_eV": {"r²SCAN": 1.52, "HSE06": 1.45, "DD-PBE0": 1.41, "HISS": 1.32, "HSE06, relaxed": 1.44}, "prefactor_from_r²SCAN's_lowest_site_THz": {"100 °C": 88.0, "200 °C": 98.0, "300 °C": 110.0, "400 °C": 110.0}, "share_of_the_network's_resistance_in_r²SCAN": {"100 °C": "0%", "400 °C": "9%"}, "sets_the_barrier_in": ["HISS"]}], "long-range_barrier_eV": {"r²SCAN": 1.34, "HSE06": 1.37, "DD-PBE0": 1.4, "HISS": 1.32, "HSE06, relaxed": 1.37}, "its_range_across_methods": {"eV": 0.09, "percent_of_their_mean": 6}, "that_barrier_plus_the_lowest_site's_formation_energy_eV": {"r²SCAN": 0.12, "HSE06": 0.36, "DD-PBE0": 0.84, "HISS": 0.67, "HSE06, relaxed": 0.39}, "level_(+1/−1)_between_the_lowest_forms,_with_H⁻_alone_at_−1,_from_the_conduction_edge_eV": {"r²SCAN": 1.03, "HSE06": 0.88, "DD-PBE0": 0.42, "HISS": 0.53, "HSE06, relaxed": 0.84}, "that_level_with_the_lower_of_H⁻_and_a_hydroxyl_beside_two_trapped_electrons_eV": {"r²SCAN": 0.78, "HSE06": 0.58, "DD-PBE0": 0.15, "HISS": 0.32, "HSE06, relaxed": 0.54}, "methods_agree_on_that_one's_sign": true, "note_on_it": "In r²SCAN it rests on a shallow trap, whose electrons the band may take in a larger cell.", "diffusivity": {"100 °C": {"log10_of_D_in_cm²/s": {"r²SCAN": -18.6, "HSE06": -18.4, "DD-PBE0": -18.5, "HISS": -18.1, "HSE06, relaxed": -18.3}, "range_in_decades": 0.4, "log10_of_D_at_the_edge": "the same", "proton's_over_deuteron's_in_r²SCAN": 3.0}, "200 °C": {"log10_of_D_in_cm²/s": {"r²SCAN": -15.2, "HSE06": -15.0, "DD-PBE0": -14.9, "HISS": -14.5, "HSE06, relaxed": -14.9}, "range_in_decades": 0.6, "log10_of_D_at_the_edge": "the same", "proton's_over_deuteron's_in_r²SCAN": 2.4}, "300 °C": {"log10_of_D_in_cm²/s": {"r²SCAN": -13.0, "HSE06": -12.7, "DD-PBE0": -12.6, "HISS": -12.3, "HSE06, relaxed": -12.7}, "range_in_decades": 0.7, "log10_of_D_at_the_edge": "the same", "proton's_over_deuteron's_in_r²SCAN": 2.0}, "400 °C": {"log10_of_D_in_cm²/s": {"r²SCAN": -11.4, "HSE06": -11.1, "DD-PBE0": -11.0, "HISS": -10.7, "HSE06, relaxed": -11.1}, "range_in_decades": 0.7, "log10_of_D_at_the_edge": "the same", "proton's_over_deuteron's_in_r²SCAN": 1.8}}, "Arrhenius_fit_of_D": {"activation_energy_eV": {"r²SCAN": 1.19, "HSE06": 1.21, "DD-PBE0": 1.24, "HISS": 1.22, "HSE06, relaxed": 1.2}, "log10_of_D0_in_cm²/s": {"r²SCAN": -2.5, "HSE06": -2.1, "DD-PBE0": -1.7, "HISS": -1.5, "HSE06, relaxed": -2.1}}, "notes": ["The defect was undone at 49 minima of charge +1, and the film gained under 0.05 eV at each."], "run_times": ["rough r²SCAN relaxations of a search, in our DFT code, 43 runs (168 atoms): 44 to 226 s each on 4 vCPUs (AMD EPYC, Intel Xeon).", "rough r²SCAN searches for saddles, from guesses or nudged elastic bands, with their descents, in our DFT code, 120 runs (169 atoms): 623 to 4,105 s each on 4 vCPUs (AMD EPYC, Intel Xeon).", "rough r²SCAN searches for saddles, from guesses or nudged elastic bands, with their descents, in our DFT code, 13 runs (169 atoms): 100 to 1,009 s each on 8 vCPUs (AMD EPYC, Intel Xeon).", "rough r²SCAN relaxations of a search, in our DFT code, 11 runs (168 atoms): 25 to 154 s each on 8 vCPUs (AMD EPYC, Intel Xeon).", "r²SCAN relaxation and single point, in our DFT code, 4 runs (169 atoms): 12 to 18 s each on one H200.", "single points in HSE06, DD-PBE0, HISS, with the search for lower states, in our DFT code, 13 runs (169 atoms): 37 to 66 s each on one H200.", "HSE06 relaxation and single point, in our DFT code, 4 runs (169 atoms): 21 to 24 s each on one H200.", "the whole cell's rough r²SCAN force constants, by finite differences, in our DFT code, 14 runs (169 atoms): 120 to 165 s each on one H200.", "r²SCAN saddle search and single point, in our DFT code, 9 runs (169 atoms): 13 to 20 s each on one H200.", "HSE06 saddle search and single point, in our DFT code, 9 runs (169 atoms): 28 to 40 s each on one H200.", "HSE06 saddle search and single point, in our DFT code, 5 runs (169 atoms): 32 to 38 s each on one H100.", "r²SCAN saddle search and single point, in our DFT code (169 atoms): 16 s on one H100.", "single points in HSE06, DD-PBE0, HISS, with the search for lower states, in our DFT code, 5 runs (169 atoms): 39 to 73 s each on one H100.", "the molecule H₂ in each method, in our DFT code (2 atoms): 53 s on one H200.", "r²SCAN saddle search and single point, in our DFT code, 4 runs (169 atoms): 209 to 735 s each on 8 vCPUs (AMD EPYC, Intel Xeon).", "the whole cell's rough r²SCAN force constants, by finite differences, in our DFT code, 4 runs (169 atoms): 130 to 171 s each on one H100."]}